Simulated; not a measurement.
{"formula": "LiInSnF6", "space_group": "P-31c", "property": "spin–orbit splittings at the band edges", "method": {"name": "r²SCAN with spin–orbit coupling", "program": "dft", "known_error": "In our tests on 11 semiconductors with no atom heavier than tellurium, r²SCAN's split-off energies were typically 5% under the measured ones (in Carrier and Wei, arXiv:cond-mat/0403409), while its gaps are usually too narrow, and its spin splittings have had only one test against measurement (Sakano et al., arXiv:1205.3005)."}, "notes": ["The bands, and so the gap, were made self-consistent with spin–orbit coupling, with no atom moved.", "The crystal has an inversion, which with time reversal keeps every level twofold, so no band's spins are split.", "Coordinates of k are in the reciprocal axes of the conventional cell.", "The remaining notes are on the crystal's structure and ground state.", "The gap of a halide in r²SCAN is typically 25 to 35% too narrow, by our tests."], "values": {"r²SCAN_gap_without_the_coupling_eV": 3.55, "r²SCAN_gap_with_the_coupling_eV": 3.53, "valence_top_at": "near k = (0.33, 0.33, 0.4)", "conduction_bottom_at": "Γ", "valence_spin_splitting_meV": 0, "valence_spin_splitting_coefficient_α_eV_Å": 0, "conduction_spin_splitting_meV": 0, "conduction_spin_splitting_coefficient_α_eV_Å": 0}, "structure": {"cell": {"a": 5.368, "c": 10.318}, "sites": [["Li", "2c", "1/3", "2/3", 0.25], ["In", "2d", "2/3", "1/3", 0.25], ["Sn", "2b", 0, 0, 0], ["F", "12i", 0.0061, 0.3617, 0.1407]], "relaxed_in": "r²SCAN", "starting_structure": "a calculated one from the Alexandria database"}, "ground_state": {"method": "r²SCAN", "program": "dft", "energy_above_hull_meV_per_atom": 57, "magnetic_order": "none"}, "notes_on_the_results": {"notes": ["Without the coupling, neither edge is a threefold level that lies clear of the other bands, so no split-off energy is given."]}, "run_times": {"this_property": ["r²SCAN+SOC single point with band energies (18 atoms, 48 k-points, with a search for the band edges over many further k-points): 14 s on 16 vCPUs (Intel Xeon)."]}}